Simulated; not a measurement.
{"formula": "Cu2Cr2O7", "space_group": "Fdd2", "property": "electric field gradients and quadrupole couplings", "method": {"name": "r²SCAN+U (U = 3 eV on Cu and 1 eV on Cr)", "program": "dft", "known_error": "In our tests on 74 crystals, none a known magnet or with a U, 83 quadrupole couplings lay typically 10% from the measured ones, but small ones can be far off, and in four salts with nearly degenerate d orbitals Fe's Mössbauer splittings were mostly 1.6 to 3 times too large."}, "notes": ["The gradients are for atoms at rest. Vzz is the tensor's principal value of largest size. A coupling is the size of eQVzz/h, for the isotope's tabulated quadrupole moment Q (Stone, IAEA, INDC(NDS)-0833, 2021). A site's number counts its element's sites in the structure's order.", "The gradients are those of the magnetic state, whose order, uneven filling of the orbitals or slight distortion can give a site a gradient or an asymmetry that the structure's symmetry forbids. Where it makes a site's atoms differ, the largest is given. An NQR line leaves out the hyperfine field of that order, which would split it.", "The remaining notes are on the crystal's structure and ground state.", "In our tests on ten oxides and oxychlorides of divalent Cu, the gap in r²SCAN with a U missed measured ones by 0.4 eV on average, and was from 1.0 too narrow to 0.4 too wide.", "r²SCAN+U can choose the wrong magnetic order, or give one to a crystal that really has none."], "caution": "Some of these results are doubtful; see the notes after them.", "structure": {"cell": {"a": 8.2, "b": 20.392, "c": 6.447}, "sites": [["Cu", "16b", 0.1021, 0.0822, 0], ["Cr", "16b", 0.0965, 0.3017, 0.7405], ["O", "8a", 0, 0, 0.405], ["O", "16b", 0.075, 0.3529, 0.5284], ["O", "16b", 0.067, 0.2439, 0.273], ["O", "16b", 0.0822, 0.089, 0.7001]], "relaxed_in": "r²SCAN+U (U = 3 eV on Cu and 1 eV on Cr)", "starting_structure": "a guess, made by putting other elements into another crystal's structure, and relaxing or resizing it with learned potentials"}, "values": {"sites": {"Cu": {"Vzz_1e21_V_per_m2": -12.5, "asymmetry": 0.24, "Vzz_axis": "at 74° to its shortest bond (to O)", "isotope": "63Cu", "quadrupole_coupling_size_MHz": 66.3, "highest_NQR_line_MHz": 33.4}, "Cr": {"Vzz_1e21_V_per_m2": -4.79, "asymmetry": 0.78, "isotope": "53Cr", "quadrupole_coupling_size_MHz": 17.4, "highest_NQR_line_MHz": 9.52}, "O1": {"Vzz_1e21_V_per_m2": 5.48, "asymmetry": 0.51, "isotope": "17O", "quadrupole_coupling_size_MHz": 3.4, "highest_NQR_line_MHz": 0.973}, "O2": {"Vzz_1e21_V_per_m2": -5.56, "asymmetry": 0.5, "isotope": "17O", "quadrupole_coupling_size_MHz": 3.44, "highest_NQR_line_MHz": 0.988}, "O3": {"Vzz_1e21_V_per_m2": 4.29, "asymmetry": 0.94, "isotope": "17O", "quadrupole_coupling_size_MHz": 2.65, "highest_NQR_line_MHz": 0.709}, "O4": {"Vzz_1e21_V_per_m2": 3.85, "asymmetry": 0.76, "isotope": "17O", "quadrupole_coupling_size_MHz": 2.38, "highest_NQR_line_MHz": 0.656}}}, "ground_state": {"method": "r²SCAN+U", "program": "dft", "energy_above_hull_meV_per_atom": 62, "magnetic_order": "ferrimagnetic"}, "notes_on_the_results": {"notes": ["By Löwdin's projections, Cu's d orbitals hold 9.31 electrons, and dxy + dx²−y² − (dxz + dyz)/2 − dz² is −0.57, with z along the axis of Vzz. These counts move charge from anions to cations, so they compare only between sites with like neighbours, and to about 0.03 electron. A positive imbalance makes Vzz more positive, but uneven p orbitals, which aren't counted, often outweigh it.", "Where the asymmetry is near 1, Vzz's sign and axis say little.", "The remaining notes are on the crystal's structure and ground state.", "The electrons with a U may settle in several states, and this is the lowest that a search found in this cell."]}, "run_times": {"this_property": ["r²SCAN+U single point with electric field gradients (22 atoms, 147 k-points, spin-polarised): 54 s on 16 vCPUs (AMD EPYC).", "r²SCAN+U single point (22 atoms, 147 k-points, spin-polarised): 73 s on 16 vCPUs (AMD EPYC).", "Together these used 34 vCPU-minutes."]}}